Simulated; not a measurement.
{"formula": "CsCdRuCl6", "space_group": "C2", "property": "magnetic ordering temperature, exchange couplings and magnons", "method": {"name": "r²SCAN+rVV10 fit to collinear orders' energies, with a classical Monte Carlo", "program": "The DFT code and UppASD 6.0.2", "known_error": "On insulators in our tests, it came within a quarter of the measured ordering temperature for 8 of 17, and was mostly too high."}, "notes": ["These values belong to the calculated collinear order, which may well not be the real one, and another order would have others.", "The couplings are from the energies of collinear orders, with the relaxed crystal held. 11 runs were made, in cells of up to 72 atoms. The k-meshes have 12 to 18 points.", "The Curie–Weiss temperature is much rougher than an ordering temperature, and can have the wrong sign where couplings compete.", "A coupling's neighbours are the number of such pairs that an atom of its first site has, on average.", "With the same couplings, quantum spins S would have mean-field and Curie–Weiss temperatures (S + 1)/S times as large as these classical ones.", "The remaining notes are on the crystal's structure and ground state.", "Without a U, the gap in r²SCAN+rVV10 of a compound with moments on an open d shell can be several times too narrow.", "r²SCAN+rVV10 can choose the wrong magnetic order, or give one to a crystal that really has none."], "caution": "Some of these results are doubtful; see the notes after them.", "values": {"curie_temperature_K": 3.7, "mean_field_temperature_K": 8.6, "curie_weiss_temperature_K": 8.6, "model_keeps_the_order": true, "magnon_bandwidth_meV": 8.4, "mean_spins_with_what_they_induce_μB": {"Ru": 1.0}, "chief_couplings": [{"pair": "Ru–Ru", "distance_Å": 6.34, "neighbours": 2, "J_meV": 0.58}, {"pair": "Ru–Ru", "distance_Å": 6.55, "neighbours": 2, "J_meV": 0.06}, {"pair": "Ru–Ru", "distance_Å": 6.6, "neighbours": 2, "J_meV": 0.47}]}, "structure": {"cell": {"a": 16.599, "b": 11.147, "c": 6.551, "beta": 112.66}, "sites": [["Cs", "2a", 0, 0, 0], ["Cs", "2b", 0, 0.4758, 0.5], ["Cd", "4c", 0.2482, 0.8196, 0.7259], ["Ru", "4c", 0.2476, 0.1554, 0.767], ["Cl", "4c", 0.1528, 0.2876, 0.8524], ["Cl", "4c", 0.1555, 0.1679, 0.3881], ["Cl", "4c", 0.1596, 0.5108, 0.2933], ["Cl", "4c", 0.16, 0.6609, 0.8509], ["Cl", "4c", 0.1611, 0.9953, 0.8062], ["Cl", "4c", 0.1664, 0.8098, 0.2968]], "relaxed_in": "r²SCAN+rVV10", "starting_structure": "a calculated one from the Alexandria database"}, "ground_state": {"method": "r²SCAN+rVV10", "program": "dft", "energy_above_hull_meV_per_atom": 56, "magnetic_order": "ferromagnetic", "kind_of_order_is_decided_in_this_method": false}, "notes_on_the_results": {"notes": ["They are fitted to E = −Σ J e·e over pairs of unit vectors, so a positive J favours parallel spins. There are 5 couplings, out to 7.7 Å, which take in those of longer bonds. Of the couplings, 2 are too small to tell from none, and taken as none. The fit misses the energies by 0.01 meV per spin, where those energies span 2.1 meV per spin.", "All of one atom's couplings add up to: Ru +2.22 meV.", "In the model this order is stable against every small turn, so no spiral, canting or other order lies lower.", "In one direction its order has next to no stiffness, since its layers or chains are hardly coupled or since couplings cancel, and a lone layer or chain of such spins never quite orders. So the Monte Carlo's figure is only an estimate: the temperature at which the order spreads across the finite sample that was simulated, or across one of its layers. Whether and where the real crystal orders would depend on its anisotropy and on quantum fluctuations, which are left out.", "The magnons are from linear spin-wave theory without anisotropy, and some spins twist almost freely, at least in one direction, so no stiffness is given for the long waves.", "The remaining notes are on the crystal's structure and ground state.", "The crystal's relaxation began in space group P312 with 9 atoms in the primitive cell, and didn't keep that symmetry.", "The ground state leaves out spin–orbit coupling, which is strong on Ru, and can change or remove the moments, and with them the order and any gap."]}, "run_times": {"this_property": ["r²SCAN+rVV10 single point, 11 runs (spin-polarised): from 49 s (36 atoms, 18 k-points) to 3.7 min (72 atoms, 12 k-points) on 16 vCPUs (Intel Xeon), summing to 21 min.", "UppASD, classical Heisenberg Monte Carlo temperature scan with the model's ground state and spin waves (4 spins and 12 couplings per cell, supercells of some thousands of spins): 33 s on 16 vCPUs (AMD EPYC).", "Together these used 5.7 vCPU-hours."]}}